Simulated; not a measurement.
{"formula": "CeGaSe2", "space_group": "P2_1/m", "property": "magnetic ground state among collinear orders", "method": {"name": "r²SCAN", "program": "dft", "known_error": "On compounds of Ce, Yb and the actinides in our tests, it told rightly whether a magnet has a net moment or is an antiferromagnet in 29 of 41, and gave moments to 30 of 43 that have no magnetic order. Its competing phases and elements may have used any of our builds. Put on one zero, their energies agreed within 0.13 meV per atom in nine of ten, but about one magnetic run in fifty ended in another state."}, "notes": ["The moments are spins alone, and a site's is that within a sphere whose radius is about 0.4 of its atom's shortest bond.", "r²SCAN leaves the 4f electron of trivalent Ce at the Fermi level, which can make an insulator a metal. A partly filled 4f shell has several states in r²SCAN, and a calculation can end in one that is up to 0.1 eV per atom above the lowest.", "The moment on Ce is the spin alone, without the orbital moment, which opposes the spin and is usually larger."], "caution": "Some of these results are doubtful; see the notes after them.", "structure": {"cell": {"a": 5.903, "b": 4.287, "c": 8.257, "beta": 110.31}, "sites": [["Ce", "2e", 0.1461, 0.25, 0.2942], ["Ga", "2e", 0.2841, 0.25, 0.8105], ["Se", "2e", 0.7083, 0.25, 0.4237], ["Se", "2e", 0.7294, 0.25, 0.9274]], "relaxed_in": "r²SCAN", "starting_structure": "a calculated one from the Alexandria database"}, "values": {"magnetic_order": "antiferromagnetic", "kind_of_order_is_decided_in_this_method": false, "net_moment_μB_per_formula_unit": 0.0, "site_moments_μB": {"Ce": [1.0, -1.0]}, "list_of_orders": [{"order": "the ground state's order (spins opposed in all of the Ce–Ce pairs at 4.27 Å, half at 4.80 Å, half at 4.87 Å, half at 5.06 Å and none at 5.89 Å)", "energy_meV_per_magnetic_atom": -118}, {"order": "spins opposed in all of the Ce–Ce pairs at 4.27 Å, half at 4.80 Å, half at 4.87 Å, half at 5.06 Å and all at 5.89 Å", "energy_meV_per_magnetic_atom": -118}, {"order": "parallel spins", "energy_meV_per_magnetic_atom": 0}, {"order": "spins opposed in none of the Ce–Ce pairs at 4.27 Å, none at 4.80 Å, all at 4.87 Å, none at 5.06 Å and all at 5.89 Å", "energy_meV_per_magnetic_atom": 0.3}]}, "ground_state": {"method": "r²SCAN", "program": "dft", "energy_above_hull_meV_per_atom": 63}, "notes_on_the_results": {"notes": ["By their coarse meshes of k-points, the list's energies can be several meV off.", "The magnetic order is undecided, since the states that were compared may fill their orbitals differently. The values are for the one that ends lowest. Spins are opposed in all of the Ce–Ce pairs at 4.29 Å and in half at 4.82 Å. The spins form (010) layers 2.1 Å apart, two up and two down. The pairs that Se bridges at over 140° are Ce–Se–Ce at 5.90 Å (142°), all parallel.", "This is the lowest state found from 11 collinear starts. The list's distances and energies, per Ce, are from rougher runs with fewer k-points, on the structure relaxed from parallel spins. With the two compared states relaxed and with the full k-points, this state lies 120 meV per Ce below parallel spins. The list leaves out further states, from +0.7 up.", "In our runs on such 4f spins, the parallel order and the best opposed one mostly lie within a few meV, so a difference this large probably comes from another filling of the 4f orbitals. So the order is in doubt.", "In its magnetic order, a distortion shifts atoms by up to 0.02 Å, which is averaged out in the structure that is given.", "Beside the open 4f shell of trivalent Ce, the gap in r²SCAN usually opens at the 4f levels, and one of this size was typically a third of HSE06's in our tests."]}}